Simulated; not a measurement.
{"formula": "NiSeO2", "space_group": "Pm", "property": "magnetic moments under pressure", "method": {"name": "r²SCAN+U (U = 2.4 eV on Ni), from cells of slightly less and more volume with the shape and atoms relaxed, at 0 K", "program": "dft", "known_error": "In our tests of r²SCAN on three strongly magnetic metals, the net moment's fall with pressure was within 12% of the measured one in two of them, but three times too small in YFe₂, and in 29 crystals whose d ln m/d ln V was 1 or more, another meta-GGA found no magnetic order in half, and typically differed by a factor of two in the rest."}, "notes": ["The remaining notes are on the crystal's structure and ground state.", "r²SCAN+U can choose the wrong magnetic order, or give one to a crystal that really has none."], "caution": "The crystal's structure or ground state is in some doubt; see the notes after the results.", "structure": {"cell": {"a": 5.593, "b": 3.027, "c": 6.754, "beta": 110.89}, "sites": [["Ni", "1a", 0, 0, 0], ["Ni", "1b", 0.3822, 0.5, 0.3575], ["Se", "1a", 0.753, 0, 0.4288], ["Se", "1b", 0.4285, 0.5, 0.8339], ["O", "1a", 0.1626, 0, 0.3117], ["O", "1a", 0.9429, 0, 0.6882], ["O", "1b", 0.281, 0.5, 0.0241], ["O", "1b", 0.7481, 0.5, 0.9881]], "relaxed_in": "r²SCAN+U (U = 2.4 eV on Ni)", "starting_structure": "a calculated one from the Alexandria database"}, "values": {"log_moment_slope_with_log_volume": 0.24, "hydrostatic_bulk_modulus_GPa": 46.4}, "ground_state": {"method": "r²SCAN+U", "program": "dft", "energy_above_hull_meV_per_atom": 328, "magnetic_order": "antiferromagnetic"}, "notes_on_the_results": {"notes": ["With 2% less and more volume (steps of 0.02 in ln V), and the shape and atoms relaxed, in the same magnetic order, the pressure changes by +1.02 and −0.83 GPa, which is a bulk modulus of 46.4 GPa. Each 1% of volume changes a by 0.16%, b by 0.24% and c by 0.69%, and the angles too.", "The integral of the spin density's size, which is 0.48 μB per atom, changes by −0.48% when squeezed and by +0.48% when stretched, so d ln m/d ln V is 0.24.", "The remaining notes are on the crystal's structure and ground state.", "The crystal comes out as a metal with its U, which suits insulators: a U favours moments, and an order of charges or orbitals that would open a gap can be missed."]}, "run_times": {"this_property": ["r²SCAN+U relaxation in a fixed cell, 9 runs (16 atoms, 420 k-points, spin-polarised): from 63 s (2 steps) to 2.8 min (6 steps) on 16 vCPUs (AMD EPYC), summing to 17 min."]}}